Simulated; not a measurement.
{"formula": "Ta4Ir", "space_group": "I4/m", "property": "plasma frequency and Fermi velocity", "method": {"name": "r²SCAN", "program": "The DFT code and BoltzTraP2 26.3.1", "known_error": "In our tests on 28 metals, its plasma frequencies missed the measured ones by 13% in the median and were mostly too high, most of all in the magnets Fe and FeSn, at 1.7 and 2.6 times the measured."}, "notes": ["BoltzTraP2 interpolated the bands from 860 irreducible k-points. The sums over the Fermi surface are at 300 K, without spin–orbit coupling. The plasma frequency is Drude's, unscreened. All electrons are taken to have one mean free path λ, which isn't calculated. Correlations that make electrons heavier are left out."], "values": {"plasma_frequency_eV": 4.88, "rms_fermi_velocity_1e5_m_per_s": 5.3, "resistivity_times_mean_free_path_1e-16_ohm_m2": 12.3, "lowest_plasma_frequency_eV": 4.8, "highest_plasma_frequency_eV": 5.04, "resistivity_times_mean_free_path_along_best_axis_1e-16_ohm_m2": 11.7, "resistivity_times_mean_free_path_along_worst_axis_1e-16_ohm_m2": 12.6}, "structure": {"cell": {"a": 7.172, "c": 3.325}, "sites": [["Ta", "8h", 0.2022, 0.4009, 0], ["Ir", "2a", 0, 0, 0]], "relaxed_in": "r²SCAN", "starting_structure": "a calculated one from the Alexandria database"}, "ground_state": {"method": "r²SCAN", "program": "dft", "energy_above_hull_meV_per_atom": 94, "magnetic_order": "none"}, "notes_on_the_results": {"notes": ["The plasma frequency is 4.80 eV in the ab plane and 5.04 along c, with a root mean square of 4.88. On their own k-mesh, these sums have 0.55 states per eV and atom at the Fermi level.", "The resistivity times λ is 12.6 × 10⁻¹⁶ Ω m² in the ab plane and 11.7 along c, with a harmonic mean of 12.3."]}, "run_times": {"this_property": ["r²SCAN single point with band energies, 4 runs (5 atoms, 648 k-points): from 17 s (bands at 143 k-points) to 33 s (bands at 320 k-points) on 4 vCPUs (Intel Xeon), summing to 99 s.", "r²SCAN single point with band energies (5 atoms, 648 k-points, bands at 860 k-points): 8 s on 16 vCPUs (AMD EPYC).", "BoltzTraP2, band interpolation and Boltzmann transport, 3 runs (5 atoms, 6 bands): from 10 s (860 irreducible k-points) to 12 s (294 irreducible k-points) on 4 vCPUs (AMD EPYC), summing to 33 s.", "Together these used 11 vCPU-minutes."]}}